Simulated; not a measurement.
{"subject": "Diffusion of one Au adatom on Si(100)-(2×1), with one Cl on each dimer atom", "series": ["Adatoms on Si(100)-(2×1), with one Cl on each dimer atom, in which the adatom changes"], "substrate": "The cell has Cl₈H₁₆Si₅₆ and one adatom, in 10.87 × 10.87 Å at 90°, and is 26.4 Å high. The slab was cut from the bulk crystal, with 7 atomic layers and an H-capped back. The lowest 2 layers and their H are held. Its lattice constants are r²SCAN+rVV10's. The clean slab was relaxed in each semilocal method, also from one random shake, which found nothing lower by over 0.02 eV.", "method": {"r²SCAN+rVV10": "Plane-wave PAW in the DFT code, with a cutoff of 510 eV (the middle of a smooth one), 2 × 2 k-points shifted off Γ, Gaussian smearing of 0.01 eV extrapolated to zero, and a dipole correction. Spin is collinear, with a free moment. Each site and saddle is converged to 0.03 eV/Å on DFT's own forces, and each saddle's DFT curvature along its path is negative or nearly zero, unless a doubt says otherwise. Forces had an SCF tolerance of 1e-6 eV an atom, which is looser than the default. Each energy had the default, and the program's search for lower electronic states.", "rev-vdW-DF2": "Converged in the same way in the same cell, with a cutoff of 510 eV. Its points began at r²SCAN+rVV10's, and it had no search of its own for other sites or paths.", "PBEsol": "Converged in the same way in the same cell, with a cutoff of 510 eV. r²SCAN+rVV10's points didn't give its barriers, so it had a search of its own, from those paths.", "HSE06+D3(BJ)": "Single points on r²SCAN+rVV10's structures, at 510 eV, with the search for lower electronic states. D3 has its published weights, under which its coefficients can jump along a path, so the barriers are HSE06's without it. Only each route's highest saddle was repeated.", "search": "The learned potential PET-MAD-S v1.6.0, corrected to this case's 76 r²SCAN+rVV10 points, proposed the structures. From 14 unlike places it found 7 sites and traced 6 paths between sites. Exchange with the surface's atoms isn't covered. Every energy here is DFT's, but which sites a saddle joins, and the stability of each point in other directions, rest on that corrected potential. Two uncorrected potentials also relaxed starts on and between the surface's caps. DFT tried 4 proposals of theirs, which gave no site under the lowest until then. Routes that stop at a minimum beneath the surface weren't sought.", "left_out": "The energies have no zero-point or thermal part, and no spin–orbit coupling. The cell is neutral, and the surface has no defects but those named."}, "known_errors": ["Against 87 measured barriers on flat faces, mostly of metals, r²SCAN+rVV10's median error is 26% (0.08 eV), more often too high than too low, which misses our mark of 20%. Between cases that share an adatom or a substrate and differ by over 0.1 eV, it has the right order in 169 of 186 pairs, with a mean error of 47% of the mean difference. The measurements have errors too, and those of different laboratories sometimes differ severalfold. Only 9 of them aren't on metals (Ge(001), Si(001), TiO2(110), graphene), and there the median error is 31% (0.09 eV), or 26% in PBEsol.", "Against 26 measured adsorption energies of metal atoms, nearly all on metals, r²SCAN+rVV10's median error is 26% (0.53 eV; always guessing the measured median gives 15%), and it binds too strongly in 21. That misses our mark of 10%.", "A harder search from other starts, begun on another potential, was made for 19 random cases of this sort (4 slower ones, on the less symmetric faces above all, had not ended, and may do worse). It changed 1 of 18 barriers by over 0.03 eV (+0.12 eV), and 3 more had a value in only one of the searches. Rearranged structures are only met by chance, and it met one over 0.1 eV below the usual search's lowest in 4 of those cases. In one its lowest site was 0.1 eV (3%) lower.", "Thicker or wider slabs of this sort weren't tried with an adatom."], "meanings": "An adsorption energy is from the clean slab and the free atom, and is negative where the atom binds. A barrier for hopping is the highest saddle on the lowest route that was found from the adatom's lowest site to a copy of it, less that site's energy. A structure counts as rearranged, and not as a site, if an atom of the slab has left its place, or if the adatom lies over 2 Å below where it would touch the slab from above (by covalent radii). The capping Cl isn't counted in that height, so a site may lie between the caps or under them. At a site no such Cl has come off the slab.", "doubts": ["Some of these results are doubtful; see the notes after them."], "energies_eV": {"barrier for hopping, in the easiest direction": {"r²SCAN+rVV10": 0.081, "rev-vdW-DF2": 0.148, "PBEsol": 0.293, "HSE06": 0.08}, "barrier for hopping, in any other direction": {"r²SCAN+rVV10": 0.866, "rev-vdW-DF2": 0.857, "PBEsol": 0.858, "HSE06": 0.868}, "adsorption energy": {"r²SCAN+rVV10": -1.965, "rev-vdW-DF2": -1.732, "PBEsol": -2.28, "HSE06+D3(BJ)": -1.742}}, "agreement_between_methods": ["The barrier for hopping spans 0.213 eV among these 4 methods, or 142% of their mean size.", "The adsorption energy spans 0.548 eV among these 4 methods, or 28% of their mean size.", "They agree on the sign of each energy that more than one of them gives."], "rates_per_second": {"about": "At 25, 100, 250 and 400 °C, for crossing one copy of that saddle from the site that its barrier counts from, by transition-state theory with no tunnelling or recrossing. Every method takes r²SCAN+rVV10's prefactors, which treat the adatom alone, on a held slab, as a quantum harmonic oscillator. The prefactors haven't been checked against measurements, and an error of 0.1 eV in a barrier changes a rate 49-fold at 25 °C and 5.6-fold at 400 °C.", "hopping, in the easiest direction": {"prefactor": "6.8e11, 6.8e11, 6.8e11, 6.8e11 (from vibrations of 0.9, 1.9 and 2.0 THz at the site, and 2.1 and 2.5 THz across the saddle)", "note": "The barrier is under 3 kT from 100 °C in r²SCAN+rVV10 and HSE06, and from 400 °C in rev-vdW-DF2. The motion is then no longer by separate hops, and the rate is only a scale.", "r²SCAN+rVV10": "2.9e10, 5.5e10, 1.1e11, 1.7e11", "rev-vdW-DF2": "2.1e9, 6.8e9, 2.6e10, 5.3e10", "PBEsol": "7.6e6, 7.5e7, 1.0e9, 4.4e9", "HSE06": "3.0e10, 5.6e10, 1.2e11, 1.7e11", "fastest_over_slowest": "4.0e3, 7.5e2, 1.1e2, 39"}, "hopping, in any other direction": {"prefactor": "3.5e11, 3.6e11, 3.6e11, 3.6e11 (from vibrations of 0.9, 1.9 and 2.0 THz at the site, and 2.8 and 3.6 THz across the saddle)", "r²SCAN+rVV10": "8.1e-4, 7.2e-1, 1.6e3, 1.2e5", "rev-vdW-DF2": "1.2e-3, 9.5e-1, 2.0e3, 1.4e5", "PBEsol": "1.1e-3, 9.2e-1, 1.9e3, 1.3e5", "HSE06": "7.5e-4, 6.7e-1, 1.6e3, 1.1e5", "fastest_over_slowest": "1.5, 1.4, 1.3, 1.2"}}, "routes_in_r²SCAN+rVV10": {"barrier for hopping, in the easiest direction": "The route runs along the dimer rows. On the corrected potential the route has 4 moves, of 0.9, 1.0, 1.3 and 1.0 Å, and advances by (-2.7, -2.7) Å.", "barrier for hopping, in any other direction": "The route runs across the dimer rows. On the corrected potential the route has 6 moves, of 1.0, 2.6, 1.6, 1.6, 2.6 and 1.0 Å, and advances by (5.4, -5.4) Å."}, "sites_and_saddles_in_r²SCAN+rVV10": {"lowest site": {"nearest_neighbours_A": "2 Si at 2.65, 1 Si at 2.66, 2 Si at 2.71, 1 Si at 3.18", "height_over_the_clean_slab's_outermost_atom_A": -2.25, "most_displaced_atom_of_the_slab": "Cl, by 0.33 Å", "adatom's_Bader_charge_e": -0.37, "adatom's_Hirshfeld_moment_muB": 0.25, "cell's_moment_muB": 1.0, "highest_filled_and_lowest_empty_level_at_the_sampled_k_points_from_the_vacuum_eV": {"r²SCAN+rVV10": [-5.41, -5.24], "HSE06+D3(BJ)": [-5.5, -5.09]}, "atoms_around_the_adatom_A": "Au 0.00 0.00 0.00; Si 2.47 -0.37 -0.88; Si -0.37 2.47 -0.88; Si 1.06 1.07 -2.19; Si 1.54 -2.20 0.38; Si -2.20 1.54 0.38; Si -1.67 -1.67 -2.12; Si -3.11 -0.26 -0.87; Si -0.26 -3.11 -0.87; Cl 1.21 -1.92 2.41; Cl -1.92 1.21 2.41; Si -0.32 -0.32 -3.55"}, "saddle of the hop in the easiest direction": {"energy_over_the_lowest_site_eV": 0.081, "nearest_neighbours_A": "2 Si at 2.50, 1 Si at 2.88", "height_over_the_clean_slab's_outermost_atom_A": -1.57, "most_displaced_atom_of_the_slab": "Cl, by 0.14 Å", "adatom's_Bader_charge_e": -0.27, "adatom's_Hirshfeld_moment_muB": 0.32, "cell's_moment_muB": 1.0, "highest_filled_and_lowest_empty_level_at_the_sampled_k_points_from_the_vacuum_eV": {"r²SCAN+rVV10": [-5.56, -5.27], "HSE06+D3(BJ)": [-5.64, -5.07]}, "adatom's_rough_share_of_the_motion_along_the_path": 0.92, "atoms_around_the_adatom_A": "Au 0.00 0.00 0.00; Si -1.40 1.40 -1.52; Si 1.41 -1.40 -1.52; Si 0.00 0.00 -2.88; Cl -2.85 0.04 1.62; Cl 0.04 -2.85 1.62; Cl -0.04 2.85 1.62; Cl 2.85 -0.04 1.62; Si -3.27 0.53 -0.36; Si 0.53 -3.27 -0.36; Si -0.52 3.27 -0.36; Si 3.27 -0.53 -0.36"}, "saddle of the hop in another direction": {"energy_over_the_lowest_site_eV": 0.866, "nearest_neighbours_A": "2 Si at 2.42, 1 Si at 2.61, 1 Cl at 2.63, 1 Cl at 2.71", "height_over_the_clean_slab's_outermost_atom_A": -0.77, "most_displaced_atom_of_the_slab": "Cl, by 0.80 Å", "adatom's_Hirshfeld_moment_muB": 0.0, "adatom's_rough_share_of_the_motion_along_the_path": 0.73, "atoms_around_the_adatom_A": "Au 0.00 0.00 0.00; Si 2.00 0.77 -1.12; Si 0.02 -0.19 -2.41; Si -0.95 -2.09 -1.25; Cl -1.69 -1.85 0.79; Cl 2.07 1.46 0.96; Si 3.60 -1.02 -1.17; Si 0.81 -3.73 -1.18; Si -1.40 1.23 -3.65; Cl -1.32 3.84 0.71"}, "other site 1": {"energy_over_the_lowest_site_eV": 0.061, "nearest_neighbours_A": "1 Si at 2.50, 1 Si at 2.51, 1 Si at 2.81", "height_over_the_clean_slab's_outermost_atom_A": -1.72, "most_displaced_atom_of_the_slab": "Cl, by 0.25 Å", "adatom's_Bader_charge_e": -0.31, "adatom's_Hirshfeld_moment_muB": 0.3, "cell's_moment_muB": 1.0, "highest_filled_and_lowest_empty_level_at_the_sampled_k_points_from_the_vacuum_eV": {"r²SCAN+rVV10": [-5.47, -5.22]}, "atoms_around_the_adatom_A": "Au 0.00 0.00 0.00; Si -1.87 0.95 -1.37; Si 0.95 -1.87 -1.38; Si -0.48 -0.48 -2.73; Si 2.83 -1.00 -0.19; Si -1.00 2.83 -0.19; Cl 2.48 -0.56 1.82; Cl -0.56 2.48 1.82; Cl -0.45 -3.22 1.74; Cl -3.22 -0.45 1.74; Si 0.05 -3.70 -0.20; Si -3.70 0.05 -0.20; Si 0.82 3.68 -1.41; Si 3.68 0.82 -1.41; Si 2.24 2.24 -2.66"}, "other site 2": {"energy_over_the_lowest_site_eV": 0.84, "nearest_neighbours_A": "2 Si at 2.45, 1 Si at 2.51, 2 Cl at 2.64", "height_over_the_clean_slab's_outermost_atom_A": -0.67, "most_displaced_atom_of_the_slab": "Cl, by 0.60 Å", "adatom's_Bader_charge_e": -0.31, "adatom's_Hirshfeld_moment_muB": 0.0, "atoms_around_the_adatom_A": "Au 0.00 0.00 0.00; Si 1.18 1.71 -1.30; Si -1.71 -1.18 -1.30; Si 0.22 -0.22 -2.49; Cl -1.54 -2.02 0.73; Cl 2.02 1.54 0.73; Si -3.34 0.57 -1.28; Si -0.57 3.34 -1.28; Cl -3.82 1.06 0.67; Cl -1.06 3.83 0.67; Si -2.38 2.38 -2.45"}}, "in_the_other_searches": {"PBEsol": {"lowest site": {"nearest_neighbours_A": "2 Si at 2.69, 1 Si at 2.71, 2 Si at 2.79, 1 Si at 2.83, 2 Si at 2.96", "size_of_the_adatom's_moment_muB": 0.0}, "saddle of the easiest hop": {"nearest_neighbours_A": "2 Si at 2.48, 1 Si at 2.84", "size_of_the_adatom's_moment_muB": 0.3}}}, "clean_surface": {"band_edges_on_a_Γ_centred_2x2_mesh_from_the_vacuum_eV": {"r²SCAN+rVV10": [-6.15, -4.9], "HSE06+D3(BJ)": [-6.49, -4.8]}, "the_same_at_the_k_points_of_the_adatom's_runs,_which_can_miss_the_edges": {"r²SCAN+rVV10": [-6.22, -4.71], "HSE06+D3(BJ)": [-6.55, -4.6]}}, "free_atom": {"moment_muB": {"r²SCAN+rVV10": 1.0, "rev-vdW-DF2": 1.0, "PBEsol": 1.0, "HSE06+D3(BJ)": 1.0}}, "notes_on_the_results": {"doubts": ["At the lowest site the atom lies within the top layers, with six or more of their atoms around it, so it is no ordinary adatom.", "In r²SCAN+rVV10 the saddle of the hop in another direction and other site 2 have partly filled or nearly touching levels, so the energy and moment there may depend on the cell and the k-mesh, and no polaron was sought.", "In HSE06+D3(BJ) the saddle of the hop in another direction has partly filled or nearly touching levels, so the energy and moment there may depend on the cell and the k-mesh, and no polaron was sought."]}, "run_times": ["r²SCAN+rVV10 relaxation of a clean slab (80 atoms): 61 s on 16 vCPUs (AMD EPYC).", "search for sites and paths on the learned potential PET-MAD-S v1.6.0 (81 atoms): 434 s on 8 vCPUs (AMD EPYC).", "r²SCAN+rVV10 single points that steer the search in the DFT code, 17 runs (81 atoms): 48 to 186 s each on 16 vCPUs (AMD EPYC, Intel Xeon, Intel Xeon 6975P-C).", "search for sites and paths on the learned potential PET-MAD-S v1.6.0, corrected to the DFT points so far, 14 runs (81 atoms): 211 to 1,064 s each on 8 vCPUs (AMD EPYC).", "r²SCAN+rVV10 points that settle a minimum, and its search for lower states, in the DFT code, 4 runs (81 atoms): 177 to 362 s each on 16 vCPUs (AMD EPYC, Intel Xeon).", "r²SCAN+rVV10 points that settle a saddle, and its search for lower states, in the DFT code, 9 runs (81 atoms): 204 to 2,810 s each on 16 vCPUs (AMD EPYC, AMD EPYC 9755, Intel Xeon, Intel Xeon 6975P-C).", "search for sites between the caps, on the learned potential PET-MAD-S v1.6.0 (81 atoms): 72 s on 16 vCPUs (Intel Xeon).", "search for sites between the caps, on the learned potential PET-OMat-S v1.0.0 (81 atoms): 56 s on 16 vCPUs (Intel Xeon).", "r²SCAN+rVV10 single point of a clean slab, with the search for lower states, in the DFT code (80 atoms): 48 s on 16 vCPUs (AMD EPYC).", "r²SCAN+rVV10 states of a free atom in the DFT code (1 atoms): 33 s on 8 vCPUs (AMD EPYC).", "r²SCAN+rVV10 single point of a clean slab, for its band edges, in the DFT code (80 atoms): 9 s on one H200.", "r²SCAN+rVV10 single points for the adatom's vibrations in the DFT code, 3 runs (81 atoms): 283 to 320 s each on 16 vCPUs (Intel Xeon).", "rev-vdW-DF2 relaxation of a clean slab, 2 runs (80 atoms): 29 to 65 s each on 16 vCPUs (AMD EPYC).", "rev-vdW-DF2 single point of a clean slab, with the search for lower states, in the DFT code (80 atoms): 61 s on 16 vCPUs (AMD EPYC).", "rev-vdW-DF2 states of a free atom in the DFT code (1 atoms): 26 s on 8 vCPUs (AMD EPYC).", "rev-vdW-DF2 points that settle a minimum, and its search for lower states, in the DFT code, 2 runs (81 atoms): 132 to 358 s each on 16 vCPUs (AMD EPYC, Intel Xeon).", "rev-vdW-DF2 points that settle a saddle, and its search for lower states, in the DFT code, 4 runs (81 atoms): 133 to 743 s each on 16 vCPUs (AMD EPYC, Intel Xeon).", "PBEsol relaxation of a clean slab, 2 runs (80 atoms): 17 to 48 s each on 16 vCPUs (AMD EPYC).", "PBEsol single point of a clean slab, with the search for lower states, in the DFT code (80 atoms): 51 s on 16 vCPUs (AMD EPYC).", "PBEsol states of a free atom in the DFT code (1 atoms): 11 s on 8 vCPUs (AMD EPYC).", "PBEsol points that settle a minimum, and its search for lower states, in the DFT code, 4 runs (81 atoms): 214 to 550 s each on 16 vCPUs (AMD EPYC, Intel Xeon).", "PBEsol points that settle a saddle, and its search for lower states, in the DFT code, 10 runs (81 atoms): 140 to 549 s each on 16 vCPUs (AMD EPYC, Intel Xeon).", "PBEsol single points that steer the search in the DFT code, 7 runs (81 atoms): 20 to 114 s each on 16 vCPUs (AMD EPYC, Intel Xeon).", "HSE06+D3(BJ) single point of a clean slab, with the search for lower states, in the DFT code (80 atoms): 27 s on one H200.", "HSE06+D3(BJ) states of a free atom in the DFT code (1 atoms): 36 s on 8 vCPUs (AMD EPYC).", "HSE06+D3(BJ) single point of a clean slab, for its band edges, in the DFT code (80 atoms): 8 s on one H200.", "HSE06+D3(BJ) single points, with the search for lower states, in the DFT code (81 atoms): 81 s on one H100."]}